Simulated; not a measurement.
{"formula": "Sr2AgIn5", "space_group": "Cmcm", "property": "plasma frequency and Fermi velocity", "method": {"name": "r²SCAN", "program": "The DFT code and BoltzTraP2 26.3.1", "known_error": "In our tests on 28 metals, its plasma frequencies missed the measured ones by 13% in the median and were mostly too high, most of all in the magnets Fe and FeSn, at 1.7 and 2.6 times the measured."}, "notes": ["BoltzTraP2 interpolated the bands from 1502 irreducible k-points. The sums over the Fermi surface are at 300 K, without spin–orbit coupling. The plasma frequency is Drude's, unscreened. All electrons are taken to have one mean free path λ, which isn't calculated. Correlations that make electrons heavier are left out."], "structure": {"cell": {"a": 4.794, "b": 18.484, "c": 10.25}, "sites": [["Sr", "4a", 0, 0, 0], ["Sr", "4c", 0, 0.197, 0.25], ["Ag", "4c", 0, 0.554, 0.25], ["In", "4c", 0, 0.4067, 0.25], ["In", "8f", 0, 0.1926, 0.6043], ["In", "8f", 0, 0.3575, 0.5325]], "relaxed_in": "r²SCAN", "starting_structure": "a calculated one from the Alexandria database"}, "values": {"plasma_frequency_eV": 3.19, "rms_fermi_velocity_1e5_m_per_s": 5.35, "resistivity_times_mean_free_path_1e-16_ohm_m2": 28.0, "lowest_plasma_frequency_eV": 2.47, "highest_plasma_frequency_eV": 3.76, "resistivity_times_mean_free_path_along_best_axis_1e-16_ohm_m2": 20.2, "resistivity_times_mean_free_path_along_worst_axis_1e-16_ohm_m2": 44.1}, "ground_state": {"method": "r²SCAN", "program": "dft", "energy_above_hull_meV_per_atom": 56, "magnetic_order": "none"}, "notes_on_the_results": {"notes": ["The plasma frequency is 3.76 eV along a, 3.20 along c and 2.47 along b, with a root mean square of 3.19. On their own k-mesh, these sums have 0.39 states per eV and atom at the Fermi level.", "The resistivity times λ is 20.2 × 10⁻¹⁶ Ω m² along a, 28.4 along c and 44.1 along b, with a harmonic mean of 28.0."]}, "run_times": {"this_property": ["r²SCAN single point with band energies, 10 runs (16 atoms, 120 k-points): from 18 s (bands at 102 k-points) to 81 s (bands at 220 k-points) on 16 vCPUs, summing to 7.0 min.", "BoltzTraP2, band interpolation and Boltzmann transport, 5 runs (16 atoms, 9 bands): from 3 s (45 irreducible k-points) to 16 s (1,502 irreducible k-points) on 4 vCPUs (AMD EPYC), summing to 31 s.", "Together these used 1.9 vCPU-hours."]}}